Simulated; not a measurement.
{"material": "amorphous Ga₁O₁.₂₉N₀.₁₄ on InAs", "family": "amorphous insulators on silicon, germanium and other cubic channels", "design": {"channel": "InAs", "host": "Ga", "guest": null, "share": 0.3, "nitrogen": 0.1}, "what": "one periodic stack of amorphous Ga₁O₁.₂₉N₀.₁₄ and InAs(001), with two interfaces", "formula": "Ga76In48As40N12O108", "method": "A stack is periodic, with two abrupt interfaces on InAs(001), and has no native oxide, interlayer, hydrogen or fixed charge. Both of the channel's faces end in In. The insulator has just enough extra anions to take the electrons of the faces' cut bonds. The insulator was melted and quenched between the faces by the learned potential PET-MAD, with every mass set to 25 u, under restraints that keep the channel whole, its back bonds free of anions, the anions apart and the film unpolarised. Then r²SCAN relaxed it for up to about eight steps at one k-point, with the channel's inner planes held, and lined up the two sides by the potentials at their atoms. The insulator's edges are medians over 6 cells of the glass alone, which PET-MAD quenched and r²SCAN relaxed. They are from PBE0 with 1/ε∞ of exact exchange, in one snapshot of PET-MAD's zero-point and 300 K vibrations. The channel's edges are HSE06's at r²SCAN's lattice, with the valence edge raised as spin–orbit coupling raises r²SCAN's. The code is our DFT code, but for the channel's lattice and spin–orbit shift and the glass's ε∞, which are VASP's.", "check_against_measurements": {"summary": "This method failed its check, against internal photoemission from one group on 12 channels and photoemission from seven groups on silicon. Between channels, a change in the insulator's conduction edge over the channel's valence edge was 0.68 eV off (root mean square), where 0.5 was allowed and predicting no change gives 0.70. A change of insulator was 0.69 eV off for electrons, against 0.64, and 0.87 for holes, against 0.92. Without silica, both were about twice as far off as predicting no change. Against internal photoemission, the conduction edges of insulators other than silica lay 0.5 eV too low on silicon, on average, and 0.5 eV too high on germanium. Barriers for holes were 0.7 eV too high on average, and Al₂O₃'s and HfO₂'s on silicon 0.9 to 2.3 eV too high. Nine of the alloy channels weren't compared, SiGe among them. The channel's gap, which the barrier for electrons subtracts, is unchecked, as are the density, the permittivity and the bonds.", "properties": {}}, "caveats": ["The potential feels no long-range field, and it sets where the ions near the interface end up, and so the interface's dipole. Melting eight pairs again in r²SCAN moved their mean barriers by up to 0.7 eV, and the standard errors leave that out.", "A stack has a gap if r²SCAN gives it over 0.3 eV at its one k-point. The others are averaged in, and the mean is unsound if they are the majority.", "By our own rule, a cell is partly crystallised if its cations' strongest Bragg peak is over half a perfect crystal's. Glassy ones have 0.15 to 0.4 of it, and some lie between.", "The hybrid's gaps of these glasses can miss those of real films by about 2 eV either way. Silica's is 9.9 eV against a measured 8.9 (Afanas'ev and Stesmans, 2000)."], "this_stack": {"electron_barrier_ev": 1.029, "hole_barrier_ev": 3.027, "r2scan_gap_at_one_k_point_ev": 0.332}, "mean_of_all_stacks": {"electron_barrier_ev": 1.185, "hole_barrier_ev": 2.867, "percent_with_a_gap": 100.0}, "partly_crystallised": false, "strongest_bragg_peak_of_the_cations": 0.239, "mean_atom_of_the_channel_faces": {"bonds_to_insulator_anions": 2.375, "bonds_to_insulator_cations": 0.438, "bonds_along_the_face": 0.0, "share_with_under_four_bonds": 0.0}, "largest_force_left_ev_angstrom": 0.089, "quench_ps": 14.1, "structure_from_learned_potential": {"lattice_angstrom": [[12.219, 0.0, 0.0], [0.0, 12.219, 0.0], [0.0, 0.0, 34.233]], "sites_fractional": [["In", 0.9795, 0.0046, 0.4546], ["In", 0.2939, 0.2908, 0.4481], ["In", 0.994, 0.4983, 0.4435], ["In", 0.2324, 0.7523, 0.4432], ["In", 0.482, 0.9808, 0.4412], ["In", 0.7523, 0.2788, 0.4323], ["In", 0.481, 0.5163, 0.4473], ["In", 0.7311, 0.7112, 0.4635], ["As", 0.1271, 0.3662, 0.4044], ["As", 0.3734, 0.1306, 0.4027], ["As", 0.1101, 0.8904, 0.4047], ["As", 0.3672, 0.6359, 0.3988], ["As", 0.6073, 0.395, 0.3985], ["As", 0.8689, 0.1216, 0.4027], ["As", 0.6342, 0.8643, 0.4064], ["As", 0.8633, 0.6309, 0.4056], ["In", 0.0022, 0.246, 0.3579], ["In", 0.2464, 0.0021, 0.3575], ["In", 0.9963, 0.7522, 0.3587], ["In", 0.2463, 0.4977, 0.3581], ["In", 0.4987, 0.25, 0.3556], ["In", 0.7441, 0.9924, 0.3575], ["In", 0.505, 0.7539, 0.3574], ["In", 0.7509, 0.5054, 0.3562], ["As", 0.125, 0.125, 0.3123], ["As", 0.375, 0.375, 0.3123], ["As", 0.125, 0.625, 0.3123], ["As", 0.375, 0.875, 0.3123], ["As", 0.625, 0.125, 0.3123], ["As", 0.875, 0.375, 0.3123], ["As", 0.625, 0.625, 0.3123], ["As", 0.875, 0.875, 0.3123], ["In", 0.0, 0.0, 0.2677], ["In", 0.25, 0.25, 0.2677], ["In", 0.0, 0.5, 0.2677], ["In", 0.25, 0.75, 0.2677], ["In", 0.5, 0.0, 0.2677], ["In", 0.75, 0.25, 0.2677], ["In", 0.5, 0.5, 0.2677], ["In", 0.75, 0.75, 0.2677], ["As", 0.125, 0.375, 0.2231], ["As", 0.375, 0.125, 0.2231], ["As", 0.125, 0.875, 0.2231], ["As", 0.375, 0.625, 0.2231], ["As", 0.625, 0.375, 0.2231], ["As", 0.875, 0.125, 0.2231], ["As", 0.625, 0.875, 0.2231], ["As", 0.875, 0.625, 0.2231], ["In", 0.0, 0.25, 0.1785], ["In", 0.25, 0.0, 0.1785], ["In", 0.0, 0.75, 0.1785], ["In", 0.25, 0.5, 0.1785], ["In", 0.5, 0.25, 0.1785], ["In", 0.75, 0.0, 0.1785], ["In", 0.5, 0.75, 0.1785], ["In", 0.75, 0.5, 0.1785], ["As", 0.125, 0.125, 0.1338], ["As", 0.375, 0.375, 0.1338], ["As", 0.125, 0.625, 0.1338], ["As", 0.375, 0.875, 0.1338], ["As", 0.625, 0.125, 0.1338], ["As", 0.875, 0.375, 0.1338], ["As", 0.625, 0.625, 0.1338], ["As", 0.875, 0.875, 0.1338], ["In", 0.992, 0.0058, 0.0876], ["In", 0.2572, 0.242, 0.0898], ["In", 0.996, 0.5076, 0.0877], ["In", 0.2511, 0.7484, 0.089], ["In", 0.4987, 0.0011, 0.088], ["In", 0.7422, 0.2596, 0.0901], ["In", 0.5035, 0.4984, 0.09], ["In", 0.7565, 0.7499, 0.0869], ["As", 0.1437, 0.387, 0.0498], ["As", 0.3789, 0.1276, 0.0404], ["As", 0.1208, 0.8681, 0.0451], ["As", 0.3915, 0.6328, 0.045], ["As", 0.6213, 0.3824, 0.041], ["As", 0.8823, 0.1574, 0.0473], ["As", 0.641, 0.8918, 0.0451], ["As", 0.8852, 0.6339, 0.0359], ["In", 0.0361, 0.2745, 0.0004], ["In", 0.2312, 0.0096, 0.0033], ["In", 0.0115, 0.7705, 0.9865], ["In", 0.2882, 0.4833, 0.005], ["In", 0.5023, 0.2572, 0.9923], ["In", 0.7314, 0.0625, 0.0053], ["In", 0.5283, 0.7526, 0.0034], ["In", 0.7417, 0.5161, 0.995], ["Ga", 0.8093, 0.4886, 0.7722], ["O", 0.6159, 0.4157, 0.6061], ["O", 0.4403, 0.5431, 0.9272], ["Ga", 0.1665, 0.2191, 0.6642], ["O", 0.3021, 0.3367, 0.756], ["N", 0.5372, 0.2864, 0.9279], ["O", 0.3575, 0.0034, 0.5506], ["Ga", 0.9301, 0.6883, 0.8025], ["N", 0.0954, 0.0851, 0.657], ["O", 0.5744, 0.9446, 0.6954], ["O", 0.5021, 0.3552, 0.7141], ["O", 0.0457, 0.0076, 0.7377], ["O", 0.0049, 0.5227, 0.5115], ["Ga", 0.2993, 0.6943, 0.5568], ["Ga", 0.9768, 0.1047, 0.8623], ["Ga", 0.7576, 0.4728, 0.6991], ["O", 0.382, 0.4118, 0.8671], ["Ga", 0.5442, 0.0571, 0.7306], ["O", 0.8555, 0.0194, 0.8718], ["O", 0.4967, 0.2618, 0.6332], ["N", 0.1351, 0.7624, 0.5037], ["Ga", 0.7262, 0.9776, 0.6877], ["Ga", 0.479, 0.7279, 0.8712], ["O", 0.8748, 0.6573, 0.8526], ["O", 0.056, 0.035, 0.8225], ["O", 0.8742, 0.9785, 0.6701], ["O", 0.8498, 0.6889, 0.5105], ["Ga", 0.6617, 0.0641, 0.603], ["O", 0.1147, 0.4625, 0.7333], ["O", 0.9474, 0.2195, 0.9522], ["O", 0.6756, 0.4771, 0.7462], ["O", 0.7199, 0.9217, 0.8165], ["O", 0.9338, 0.7779, 0.6353], ["O", 0.4787, 0.8513, 0.8385], ["O", 0.0425, 0.0718, 0.5045], ["Ga", 0.3006, 0.7533, 0.6436], ["O", 0.4994, 0.2274, 0.5452], ["Ga", 0.3446, 0.4426, 0.5285], ["O", 0.2125, 0.5911, 0.9647], ["Ga", 0.0826, 0.4585, 0.6364], ["Ga", 0.24, 0.4638, 0.8488], ["O", 0.2343, 0.9351, 0.9483], ["O", 0.9991, 0.7091, 0.5635], ["O", 0.5006, 0.4108, 0.7965], ["Ga", 0.1295, 0.6029, 0.5032], ["Ga", 0.0909, 0.5362, 0.9345], ["O", 0.4546, 0.0128, 0.9085], ["Ga", 0.8096, 0.5139, 0.8663], ["Ga", 0.9702, 0.295, 0.5853], ["Ga", 0.4872, 0.1109, 0.8114], ["Ga", 0.5533, 0.3781, 0.6615], ["Ga", 0.7898, 0.1826, 0.7476], ["O", 0.3568, 0.7455, 0.9018], ["Ga", 0.7965, 0.2361, 0.654], ["O", 0.7793, 0.257, 0.8901], ["Ga", 0.9407, 0.7345, 0.8931], ["O", 0.693, 0.1794, 0.5694], ["Ga", 0.1244, 0.9298, 0.9072], ["Ga", 0.0641, 0.8046, 0.5991], ["O", 0.495, 0.6144, 0.8365], ["O", 0.8531, 0.0155, 0.9656], ["Ga", 0.1438, 0.1502, 0.5263], ["O", 0.2493, 0.9129, 0.8723], ["O", 0.5976, 0.7404, 0.7734], ["Ga", 0.8147, 0.9512, 0.9199], ["Ga", 0.3099, 0.614, 0.9226], ["Ga", 0.85, 0.8996, 0.6214], ["O", 0.0236, 0.5729, 0.6664], ["O", 0.7963, 0.4677, 0.5434], ["N", 0.1354, 0.3737, 0.8268], ["Ga", 0.1593, 0.3631, 0.7741], ["O", 0.8674, 0.0767, 0.7747], ["Ga", 0.058, 0.881, 0.8221], ["Ga", 0.3921, 0.2494, 0.7239], ["O", 0.9507, 0.2202, 0.8293], ["O", 0.6959, 0.2871, 0.4924], ["O", 0.8717, 0.3817, 0.4593], ["O", 0.9342, 0.8408, 0.7936], ["O", 0.3143, 0.6693, 0.6877], ["Ga", 0.2037, 0.6835, 0.7863], ["O", 0.2607, 0.5712, 0.5286], ["O", 0.9078, 0.2606, 0.5369], ["Ga", 0.709, 0.7156, 0.731], ["O", 0.463, 0.5047, 0.6577], ["Ga", 0.5902, 0.3406, 0.7596], ["Ga", 0.2053, 0.9681, 0.6579], ["Ga", 0.9888, 0.3645, 0.8392], ["N", 0.3734, 0.4129, 0.5795], ["O", 0.3379, 0.7569, 0.7951], ["O", 0.5282, 0.9907, 0.7775], ["O", 0.4344, 0.8326, 0.6325], ["O", 0.319, 0.6442, 0.6062], ["O", 0.2776, 0.5409, 0.8009], ["Ga", 0.9024, 0.5857, 0.5478], ["Ga", 0.0174, 0.1185, 0.7798], ["Ga", 0.1602, 0.5905, 0.6993], ["O", 0.0329, 0.8427, 0.8733], ["N", 0.6626, 0.4217, 0.8615], ["O", 0.8781, 0.4216, 0.728], ["O", 0.4365, 0.1183, 0.7014], ["Ga", 0.7066, 0.6952, 0.9267], ["O", 0.8209, 0.6419, 0.7679], ["O", 0.3589, 0.3602, 0.9709], ["O", 0.1124, 0.1837, 0.5771], ["Ga", 0.6746, 0.3511, 0.9142], ["O", 0.0635, 0.2499, 0.7527], ["O", 0.1979, 0.5422, 0.8927], ["Ga", 0.9024, 0.3469, 0.9296], ["Ga", 0.8331, 0.1324, 0.5528], ["O", 0.5214, 0.0829, 0.4925], ["O", 0.7822, 0.6176, 0.6874], ["N", 0.6707, 0.9984, 0.9094], ["O", 0.8953, 0.8981, 0.4965], ["O", 0.766, 0.568, 0.914], ["Ga", 0.501, 0.331, 0.5837], ["O", 0.5762, 0.7076, 0.6928], ["O", 0.571, 0.6433, 0.4787], ["O", 0.987, 0.938, 0.5916], ["Ga", 0.4042, 0.1296, 0.5229], ["Ga", 0.3411, 0.5004, 0.6224], ["Ga", 0.4637, 0.6776, 0.7869], ["Ga", 0.9769, 0.0642, 0.6932], ["Ga", 0.4195, 0.141, 0.6488], ["O", 0.0999, 0.1127, 0.9918], ["O", 0.0766, 0.6807, 0.8143], ["Ga", 0.8231, 0.9281, 0.7753], ["O", 0.2734, 0.1883, 0.505], ["O", 0.0623, 0.0733, 0.9049], ["O", 0.6572, 0.6627, 0.9767], ["O", 0.8501, 0.3431, 0.6202], ["Ga", 0.4549, 0.6149, 0.6947], ["O", 0.874, 0.4553, 0.8171], ["O", 0.6527, 0.8334, 0.5046], ["O", 0.3517, 0.0561, 0.8174], ["O", 0.3033, 0.2503, 0.6749], ["Ga", 0.3777, 0.4597, 0.7709], ["Ga", 0.3476, 0.9043, 0.9162], ["O", 0.7129, 0.1134, 0.6499], ["O", 0.0213, 0.4222, 0.9578], ["Ga", 0.5857, 0.8712, 0.8001], ["O", 0.6926, 0.0897, 0.7264], ["O", 0.0127, 0.6671, 0.9344], ["Ga", 0.6294, 0.1719, 0.517], ["N", 0.1943, 0.8056, 0.5394], ["O", 0.7625, 0.8612, 0.7317], ["O", 0.0499, 0.4194, 0.588], ["Ga", 0.4031, 0.9539, 0.6001], ["Ga", 0.8921, 0.6413, 0.6487], ["Ga", 0.5082, 0.7719, 0.4979], ["Ga", 0.3193, 0.883, 0.5193], ["O", 0.3129, 0.0471, 0.6299], ["O", 0.0207, 0.9046, 0.9486], ["O", 0.4261, 0.7759, 0.5454], ["O", 0.2554, 0.9283, 0.7054], ["O", 0.4641, 0.8555, 0.9608], ["Ga", 0.7065, 0.0304, 0.8557], ["O", 0.5179, 0.0433, 0.6133], ["O", 0.5021, 0.2026, 0.766], ["O", 0.5972, 0.7679, 0.9008], ["Ga", 0.5192, 0.4647, 0.8467], ["N", 0.6043, 0.1476, 0.848], ["Ga", 0.5681, 0.1286, 0.9152], ["O", 0.9098, 0.1513, 0.6016], ["Ga", 0.7591, 0.9274, 0.5203], ["O", 0.1443, 0.7114, 0.7353], ["O", 0.141, 0.596, 0.4503], ["N", 0.1852, 0.8396, 0.6292], ["O", 0.8228, 0.7987, 0.9208], ["O", 0.0581, 0.3249, 0.666], ["O", 0.724, 0.2824, 0.7818], ["Ga", 0.9772, 0.7796, 0.5136], ["O", 0.7009, 0.3495, 0.6771], ["O", 0.2187, 0.4932, 0.6559], ["Ga", 0.561, 0.9063, 0.9245], ["Ga", 0.9956, 0.0688, 0.9555], ["Ga", 0.1534, 0.8822, 0.7381], ["O", 0.5997, 0.1207, 0.9736], ["O", 0.7696, 0.9684, 0.5768], ["O", 0.9361, 0.429, 0.8854], ["Ga", 0.5655, 0.8323, 0.6609], ["Ga", 0.0078, 0.356, 0.7162], ["O", 0.7702, 0.3849, 0.9556], ["O", 0.7053, 0.8729, 0.6434], ["N", 0.3894, 0.8542, 0.4717], ["Ga", 0.8238, 0.3593, 0.5083], ["O", 0.8858, 0.2005, 0.7016], ["O", 0.1808, 0.876, 0.7912], ["Ga", 0.4226, 0.3934, 0.9221], ["Ga", 0.7585, 0.446, 0.5955], ["N", 0.3905, 0.4005, 0.4804], ["O", 0.8408, 0.574, 0.6036], ["Ga", 0.7013, 0.2727, 0.8416], ["Ga", 0.0392, 0.0724, 0.6045], ["O", 0.44, 0.5783, 0.7467], ["Ga", 0.3221, 0.9108, 0.8227], ["O", 0.7606, 0.075, 0.5084]]}, "structure_after_r2scan": {"lattice_angstrom": [[12.219, 0.0, 0.0], [0.0, 12.219, 0.0], [0.0, 0.0, 34.233]], "sites_fractional": [["In", 0.9779, 0.9965, 0.4556], ["In", 0.2956, 0.2787, 0.4487], ["In", 0.9954, 0.4903, 0.4435], ["In", 0.2335, 0.7475, 0.4426], ["In", 0.4861, 0.9715, 0.441], ["In", 0.7528, 0.2723, 0.432], ["In", 0.4813, 0.51, 0.4462], ["In", 0.7351, 0.6997, 0.4649], ["As", 0.1292, 0.3579, 0.4049], ["As", 0.3763, 0.1233, 0.4027], ["As", 0.1104, 0.8874, 0.4047], ["As", 0.3678, 0.6317, 0.3982], ["As", 0.6091, 0.3905, 0.3982], ["As", 0.8697, 0.1157, 0.4029], ["As", 0.6389, 0.8582, 0.4062], ["As", 0.8652, 0.6263, 0.406], ["In", 0.0004, 0.2434, 0.3583], ["In", 0.2455, 0.0006, 0.3578], ["In", 0.9957, 0.7505, 0.3593], ["In", 0.2436, 0.4941, 0.3588], ["In", 0.4974, 0.2472, 0.3559], ["In", 0.7424, 0.9909, 0.3577], ["In", 0.5051, 0.7531, 0.3578], ["In", 0.751, 0.5047, 0.3565], ["As", 0.125, 0.125, 0.3123], ["As", 0.375, 0.375, 0.3123], ["As", 0.125, 0.625, 0.3123], ["As", 0.375, 0.875, 0.3123], ["As", 0.625, 0.125, 0.3123], ["As", 0.875, 0.375, 0.3123], ["As", 0.625, 0.625, 0.3123], ["As", 0.875, 0.875, 0.3123], ["In", 0.0, 0.0, 0.2677], ["In", 0.25, 0.25, 0.2677], ["In", 0.0, 0.5, 0.2677], ["In", 0.25, 0.75, 0.2677], ["In", 0.5, 0.0, 0.2677], ["In", 0.75, 0.25, 0.2677], ["In", 0.5, 0.5, 0.2677], ["In", 0.75, 0.75, 0.2677], ["As", 0.125, 0.375, 0.2231], ["As", 0.375, 0.125, 0.2231], ["As", 0.125, 0.875, 0.2231], ["As", 0.375, 0.625, 0.2231], ["As", 0.625, 0.375, 0.2231], ["As", 0.875, 0.125, 0.2231], ["As", 0.625, 0.875, 0.2231], ["As", 0.875, 0.625, 0.2231], ["In", 0.0, 0.25, 0.1785], ["In", 0.25, 0.0, 0.1785], ["In", 0.0, 0.75, 0.1785], ["In", 0.25, 0.5, 0.1785], ["In", 0.5, 0.25, 0.1785], ["In", 0.75, 0.0, 0.1785], ["In", 0.5, 0.75, 0.1785], ["In", 0.75, 0.5, 0.1785], ["As", 0.125, 0.125, 0.1338], ["As", 0.375, 0.375, 0.1338], ["As", 0.125, 0.625, 0.1338], ["As", 0.375, 0.875, 0.1338], ["As", 0.625, 0.125, 0.1338], ["As", 0.875, 0.375, 0.1338], ["As", 0.625, 0.625, 0.1338], ["As", 0.875, 0.875, 0.1338], ["In", 0.9956, 0.0014, 0.0883], ["In", 0.2596, 0.2393, 0.0902], ["In", 0.9961, 0.5065, 0.0873], ["In", 0.2542, 0.7446, 0.0893], ["In", 0.5007, 0.9982, 0.088], ["In", 0.7429, 0.2592, 0.0894], ["In", 0.5069, 0.4954, 0.0892], ["In", 0.7577, 0.7456, 0.0867], ["As", 0.1431, 0.3812, 0.0501], ["As", 0.3785, 0.1217, 0.0406], ["As", 0.1181, 0.859, 0.0464], ["As", 0.3899, 0.6258, 0.0441], ["As", 0.6262, 0.3819, 0.0387], ["As", 0.8812, 0.1481, 0.0479], ["As", 0.6381, 0.8823, 0.0444], ["As", 0.8817, 0.6269, 0.0342], ["In", 0.0362, 0.2585, 0.0036], ["In", 0.2304, 0.9985, 0.0055], ["In", 0.0101, 0.7605, 0.9876], ["In", 0.2905, 0.4702, 0.0051], ["In", 0.5053, 0.2496, 0.9938], ["In", 0.7326, 0.0482, 0.006], ["In", 0.5273, 0.7416, 0.0021], ["In", 0.7452, 0.511, 0.9877], ["Ga", 0.8155, 0.4703, 0.7724], ["O", 0.6235, 0.4013, 0.6046], ["O", 0.4467, 0.526, 0.9249], ["Ga", 0.1711, 0.2012, 0.664], ["O", 0.3072, 0.3158, 0.7552], ["N", 0.5408, 0.2678, 0.9282], ["O", 0.3611, 0.9925, 0.5504], ["Ga", 0.9327, 0.6732, 0.8036], ["N", 0.1013, 0.0662, 0.6574], ["O", 0.5809, 0.9246, 0.696], ["O", 0.5087, 0.339, 0.7121], ["O", 0.0613, 0.9882, 0.7382], ["O", 0.0139, 0.5109, 0.5103], ["Ga", 0.301, 0.6845, 0.5571], ["Ga", 0.978, 0.0833, 0.8614], ["Ga", 0.7645, 0.4576, 0.6991], ["O", 0.3857, 0.3913, 0.8671], ["Ga", 0.5479, 0.04, 0.7294], ["O", 0.8541, 0.0014, 0.87], ["O", 0.5023, 0.2469, 0.6314], ["N", 0.1398, 0.7505, 0.5019], ["Ga", 0.7334, 0.9567, 0.6893], ["Ga", 0.4699, 0.7141, 0.8673], ["O", 0.8838, 0.6373, 0.8539], ["O", 0.059, 0.0109, 0.8231], ["O", 0.8812, 0.9601, 0.6713], ["O", 0.8568, 0.6728, 0.5099], ["Ga", 0.668, 0.0472, 0.6035], ["O", 0.1201, 0.4413, 0.7328], ["O", 0.9533, 0.21, 0.9529], ["O", 0.6818, 0.4613, 0.7459], ["O", 0.7109, 0.9123, 0.8154], ["O", 0.9411, 0.7604, 0.6354], ["O", 0.465, 0.8442, 0.8375], ["O", 0.0478, 0.0653, 0.5036], ["Ga", 0.3073, 0.7369, 0.6445], ["O", 0.5055, 0.2192, 0.5428], ["Ga", 0.3515, 0.4325, 0.5276], ["O", 0.2198, 0.5787, 0.9642], ["Ga", 0.0894, 0.4397, 0.6365], ["Ga", 0.2422, 0.4388, 0.8499], ["O", 0.2332, 0.9181, 0.9511], ["O", 0.0062, 0.6949, 0.563], ["O", 0.5076, 0.3909, 0.7974], ["Ga", 0.1386, 0.5909, 0.5011], ["Ga", 0.0963, 0.5271, 0.9355], ["O", 0.4525, 0.9984, 0.9084], ["Ga", 0.8135, 0.4963, 0.868], ["Ga", 0.9753, 0.2784, 0.5856], ["Ga", 0.4893, 0.1047, 0.809], ["Ga", 0.5602, 0.3626, 0.6601], ["Ga", 0.7956, 0.1636, 0.748], ["O", 0.3521, 0.7278, 0.8999], ["Ga", 0.8018, 0.2203, 0.6552], ["O", 0.7794, 0.2317, 0.886], ["Ga", 0.943, 0.722, 0.8943], ["O", 0.6981, 0.1615, 0.5688], ["Ga", 0.124, 0.917, 0.9093], ["Ga", 0.0687, 0.7885, 0.5999], ["O", 0.4966, 0.5973, 0.8349], ["O", 0.85, 0.0097, 0.9639], ["Ga", 0.1506, 0.1374, 0.5274], ["O", 0.2516, 0.9072, 0.8758], ["O", 0.5993, 0.7281, 0.7734], ["Ga", 0.8133, 0.9411, 0.9189], ["Ga", 0.3151, 0.595, 0.9217], ["Ga", 0.8562, 0.8822, 0.6225], ["O", 0.0328, 0.5566, 0.6657], ["O", 0.8043, 0.4539, 0.5435], ["N", 0.1351, 0.355, 0.8266], ["Ga", 0.1644, 0.3424, 0.774], ["O", 0.8757, 0.055, 0.7725], ["Ga", 0.0686, 0.8541, 0.8224], ["Ga", 0.3982, 0.2339, 0.7217], ["O", 0.9566, 0.1981, 0.8276], ["O", 0.7016, 0.2727, 0.4919], ["O", 0.8721, 0.3749, 0.4588], ["O", 0.9337, 0.8251, 0.7968], ["O", 0.3202, 0.6486, 0.6874], ["Ga", 0.2125, 0.655, 0.7857], ["O", 0.2698, 0.563, 0.5265], ["O", 0.9128, 0.2471, 0.5365], ["Ga", 0.7137, 0.6993, 0.7323], ["O", 0.4701, 0.4891, 0.6556], ["Ga", 0.5959, 0.3268, 0.7583], ["Ga", 0.2116, 0.9508, 0.6579], ["Ga", 0.989, 0.3426, 0.8395], ["N", 0.3803, 0.4003, 0.5781], ["O", 0.3437, 0.7251, 0.7887], ["O", 0.5149, 0.9764, 0.7759], ["O", 0.4415, 0.815, 0.6324], ["O", 0.3203, 0.6289, 0.6056], ["O", 0.2782, 0.5131, 0.8008], ["Ga", 0.9112, 0.5708, 0.5481], ["Ga", 0.0256, 0.0959, 0.7802], ["Ga", 0.1658, 0.5693, 0.6999], ["O", 0.0398, 0.8259, 0.8747], ["N", 0.6681, 0.4075, 0.8621], ["O", 0.8857, 0.4075, 0.7279], ["O", 0.444, 0.1025, 0.6991], ["Ga", 0.7042, 0.6858, 0.9233], ["O", 0.8255, 0.624, 0.769], ["O", 0.3621, 0.348, 0.9706], ["O", 0.1212, 0.167, 0.5783], ["Ga", 0.6809, 0.3234, 0.9127], ["O", 0.0705, 0.2285, 0.7524], ["O", 0.201, 0.5221, 0.8928], ["Ga", 0.9135, 0.3403, 0.9328], ["Ga", 0.8392, 0.1181, 0.5523], ["O", 0.526, 0.0701, 0.4921], ["O", 0.7897, 0.6025, 0.6876], ["N", 0.6685, 0.9888, 0.9085], ["O", 0.8993, 0.8832, 0.4962], ["O", 0.7741, 0.5588, 0.9161], ["Ga", 0.5079, 0.3181, 0.5827], ["O", 0.5819, 0.688, 0.6932], ["O", 0.572, 0.6346, 0.4774], ["O", 0.9922, 0.9213, 0.5918], ["Ga", 0.4097, 0.1177, 0.5232], ["Ga", 0.3464, 0.4853, 0.6217], ["Ga", 0.4704, 0.6532, 0.7836], ["Ga", 0.9856, 0.0435, 0.6948], ["Ga", 0.4246, 0.1261, 0.6469], ["O", 0.1002, 0.1, 0.992], ["O", 0.0838, 0.681, 0.8128], ["Ga", 0.823, 0.9105, 0.7776], ["O", 0.279, 0.1757, 0.5042], ["O", 0.0604, 0.0589, 0.9052], ["O", 0.6536, 0.6568, 0.9731], ["O", 0.8549, 0.3242, 0.6196], ["Ga", 0.4607, 0.5944, 0.6942], ["O", 0.8757, 0.4347, 0.8179], ["O", 0.6573, 0.8215, 0.504], ["O", 0.3502, 0.065, 0.8188], ["O", 0.3089, 0.2334, 0.6729], ["Ga", 0.383, 0.4365, 0.7719], ["Ga", 0.3481, 0.8864, 0.9199], ["O", 0.7202, 0.0965, 0.65], ["O", 0.0255, 0.4162, 0.9599], ["Ga", 0.5762, 0.8598, 0.7994], ["O", 0.6973, 0.0705, 0.727], ["O", 0.0163, 0.6562, 0.9353], ["Ga", 0.6355, 0.1572, 0.5168], ["N", 0.1979, 0.7947, 0.5373], ["O", 0.7696, 0.8434, 0.7325], ["O", 0.0561, 0.4021, 0.5877], ["Ga", 0.4083, 0.9358, 0.5997], ["Ga", 0.9001, 0.6242, 0.6498], ["Ga", 0.5115, 0.7627, 0.4981], ["Ga", 0.3232, 0.8733, 0.5189], ["O", 0.3186, 0.0293, 0.6294], ["O", 0.0172, 0.8933, 0.9498], ["O", 0.4282, 0.7678, 0.5453], ["O", 0.2663, 0.9015, 0.7037], ["O", 0.4678, 0.8359, 0.9561], ["Ga", 0.7053, 0.0239, 0.855], ["O", 0.5227, 0.0281, 0.6113], ["O", 0.5082, 0.1893, 0.763], ["O", 0.5974, 0.7533, 0.8936], ["Ga", 0.5237, 0.4493, 0.8476], ["N", 0.6073, 0.137, 0.8426], ["Ga", 0.5632, 0.1091, 0.9212], ["O", 0.9173, 0.1336, 0.6002], ["Ga", 0.7646, 0.9132, 0.5215], ["O", 0.1514, 0.6915, 0.7357], ["O", 0.1429, 0.5887, 0.4476], ["N", 0.1963, 0.8254, 0.6263], ["O", 0.8206, 0.7885, 0.9184], ["O", 0.0622, 0.3065, 0.6656], ["O", 0.7306, 0.2681, 0.7802], ["Ga", 0.9825, 0.7654, 0.5136], ["O", 0.7074, 0.3348, 0.6762], ["O", 0.2259, 0.4728, 0.6554], ["Ga", 0.5614, 0.8884, 0.9183], ["Ga", 0.9947, 0.0583, 0.9559], ["Ga", 0.1722, 0.8621, 0.7403], ["O", 0.5955, 0.1052, 0.9768], ["O", 0.7743, 0.9505, 0.577], ["O", 0.9376, 0.4087, 0.8858], ["Ga", 0.5716, 0.8127, 0.6614], ["Ga", 0.0114, 0.3334, 0.7164], ["O", 0.7736, 0.3679, 0.9533], ["O", 0.7115, 0.8561, 0.6437], ["N", 0.3934, 0.8445, 0.471], ["Ga", 0.8292, 0.3456, 0.5083], ["O", 0.8922, 0.1839, 0.7019], ["O", 0.199, 0.8711, 0.7937], ["Ga", 0.4272, 0.3756, 0.9219], ["Ga", 0.7668, 0.4317, 0.5958], ["N", 0.392, 0.3928, 0.4786], ["O", 0.8507, 0.5582, 0.6038], ["Ga", 0.7029, 0.2593, 0.8391], ["Ga", 0.0461, 0.0551, 0.6049], ["O", 0.45, 0.5485, 0.7451], ["Ga", 0.3195, 0.9234, 0.8274], ["O", 0.7679, 0.0598, 0.5077]]}, "definitions": "The barrier for holes is the channel's valence edge less the insulator's, and that for electrons is the insulator's conduction edge less the channel's. By our own rule, the glass's valence edge passes over one filled level for every 20 anions, which in oxides usually puts it 0.2 to 0.7 eV under the highest, and with nitrogen can put it further. Its conduction edge passes over up to as many empty levels that are spread over fewer than ten atoms.", "run_times": ["r²SCAN and HSE06 on the channel's crystal in our DFT code (8 atoms): 52 s on 16 vCPUs (AMD EPYC).", "melt, quench and vibrations of the glass with PET-MAD, 6 runs (124 atoms): 2,705 to 3,780 s each on 4 vCPUs (AMD EPYC).", "r²SCAN relaxation of the glass in our DFT code, 6 runs (124 atoms): 162 to 2,187 s each on 16 vCPUs (AMD EPYC, Intel Xeon).", "levels of the glass in our DFT code, once with HSE06 and twice with dielectric-dependent PBE0, 6 runs (124 atoms): 413 to 1,172 s each on 16 vCPUs (AMD EPYC, Intel Xeon).", "melt and quench of the insulator on the channel with PET-MAD, 10 runs (284 atoms): 1,095 to 2,236 s each on 16 vCPUs (AMD EPYC, Intel Xeon).", "r²SCAN relaxation of the stack in our DFT code, 10 runs (284 atoms): 265 to 1,546 s each on 16 vCPUs (AMD EPYC, Intel Xeon)."]}